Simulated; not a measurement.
{"formula": "C17H16O4S2", "space_group": "C2/c", "property": "orbital make-up of the electronic states", "method": {"name": "r²SCAN+rVV10, with Löwdin's projections of the states", "program": "our DFT code", "known_error": "In our tests on 61 crystals, our DFT code and VASP agreed within 0.05 eV on a centre and 1 point on a share nine times in ten, but another choice of orbitals often changes a share by 10 to 60% of itself, and typically moves a centre by 0.1 eV, or by 0.3 for an early metal's d and 0.7 for a metal's p."}, "notes": ["Our DFT code projects the states on free atoms' orbitals, made orthogonal by Löwdin's method, and our own script averages over energy, so counts and shares are approximate.", "A shell's centre is the mean energy of the middle 80% of its filled states, over all its element's atoms, and its marks are the means around their 10% and 90% points. Its count includes its share of the bonds, so a formally empty shell has one too.", "Energies are from the valence-band top, and states are counted down to −12 eV. A shell may have gaps between its marks, so its centre is a mean and needn't be a level. Weight in a distant band can pull a mark far out, and the centre too.", "The shares of the highest filled and the lowest empty state are means over any states that are degenerate with them. Those within 0.3 eV can differ, since a flatter band nearby can outweigh that state.", "The rest of the states lies in shells that aren't named, such as most elements' outer s, or in no orbital, as between the atoms.", "The remaining notes are on the crystal's structure and ground state.", "In a crystal of molecules, the gap in r²SCAN+rVV10 was typically 35 to 45% narrower than by G₀W₀ in our tests."], "caution": "Some of these results are doubtful; see the notes after them.", "structure": {"cell": {"a": 15.361, "b": 11.759, "c": 8.66, "beta": 105.41}, "sites": [["C", "4e", 0, 0.0784, 0.25], ["C", "8f", 0.042, 0.1956, 0.9976], ["C", "8f", 0.0524, 0.304, 0.9582], ["C", "8f", 0.1162, 0.3463, 0.8751], ["C", "8f", 0.1174, 0.4633, 0.8443], ["C", "8f", 0.1743, 0.2748, 0.8191], ["C", "8f", 0.1747, 0.4923, 0.26], ["C", "8f", 0.2308, 0.3192, 0.7334], ["C", "8f", 0.2311, 0.4356, 0.7037], ["H", "8f", 0.0072, 0.3667, 0.9872], ["H", "8f", 0.0532, 0.0247, 0.2263], ["H", "8f", 0.0818, 0.1237, 0.9774], ["H", "8f", 0.0731, 0.4802, 0.387], ["H", "8f", 0.1737, 0.1838, 0.8388], ["H", "8f", 0.1742, 0.4017, 0.2376], ["H", "8f", 0.226, 0.0309, 0.3669], ["H", "8f", 0.2265, 0.2363, 0.3141], ["O", "8f", 0.0923, 0.2581, 0.3887], ["O", "8f", 0.1022, 0.0743, 0.536], ["S", "8f", 0.0485, 0.1581, 0.4284]], "relaxed_in": "r²SCAN+rVV10", "starting_structure": "a measured one from the Crystallography Open Database"}, "values": {"filled_shells": {"C 2p": {"electrons_per_atom": 2.9, "centre_eV": -4.45, "lower_mark_eV": -9.0, "upper_mark_eV": -0.7}, "H 1s": {"electrons_per_atom": 0.7, "centre_eV": -5.65, "lower_mark_eV": -9.5, "upper_mark_eV": -2.6}, "O 2p": {"electrons_per_atom": 4.8, "centre_eV": -3.47, "lower_mark_eV": -7.0, "upper_mark_eV": -1.7}, "S 3p": {"electrons_per_atom": 1.7, "centre_eV": -7.15, "lower_mark_eV": -10.3, "upper_mark_eV": -4.5}}, "shares_within_0.3_eV_of_the_valence_band_top_percent": {"C 2p": 95, "O 2p": 4, "the rest": 1}, "shares_within_0.3_eV_of_the_conduction_band_bottom_percent": {"C 2p": 87, "O 2p": 3, "S 3p": 3, "H 1s": 1, "the rest": 6}, "shares_of_the_highest_filled_state_percent": {"C 2p": 94, "O 2p": 5, "the rest": 1}, "shares_of_the_lowest_empty_state_percent": {"C 2p": 87, "O 2p": 3, "S 3p": 2, "H 1s": 1, "the rest": 7}}, "ground_state": {"method": "r²SCAN+rVV10", "program": "our DFT code", "energy_above_hull_meV_per_atom": 240, "magnetic_order": "none"}, "notes_on_the_results": {"notes": ["What a shell has below the lowest energy that is counted, as in the 2s bands of N, O and F, is left out, so its count can be short. That limit may run through a band here, so the marks and centres of S 3p may depend on it."]}, "run_times": {"this_property": ["Our DFT code, r²SCAN+rVV10 single point with density of states (78 atoms, 3×3×3 k-mesh, 252-point k-mesh for the density of states): 3.1 min on 16 vCPUs (Intel Xeon)."]}}